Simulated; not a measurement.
{"formula": "Sr3Cu2Fe2O5Se2", "space_group": "I4/mmm", "property": "electric field gradients and quadrupole couplings", "method": {"name": "r²SCAN", "program": "dft", "known_error": "In our tests on 74 crystals, none a known magnet or with a U, 83 quadrupole couplings lay typically 10% from the measured ones, but small ones can be far off, and in four salts with nearly degenerate d orbitals Fe's Mössbauer splittings were mostly 1.6 to 3 times too large."}, "notes": ["The gradients are for atoms at rest. Vzz is the tensor's principal value of largest size. A coupling is the size of eQVzz/h, for the isotope's tabulated quadrupole moment Q (Stone, IAEA, INDC(NDS)-0833, 2021). A site's number counts its element's sites in the structure's order.", "The gradients are those of the magnetic state, whose order, uneven filling of the orbitals or slight distortion can give a site a gradient or an asymmetry that the structure's symmetry forbids. Where it makes a site's atoms differ, the largest is given. An NQR line leaves out the hyperfine field of that order, which would split it.", "The remaining notes are on the crystal's structure and ground state.", "r²SCAN can choose the wrong magnetic order, or give one to a crystal that really has none."], "caution": "The crystal's structure or ground state is in some doubt; see the notes after the results.", "structure": {"cell": {"a": 3.943, "c": 27.144}, "sites": [["Sr", "2a", 0, 0, 0], ["Sr", "4e", 0, 0, 0.1367], ["Cu", "4d", 0, 0.5, 0.25], ["Fe", "4e", 0, 0, 0.4311], ["O", "2b", 0, 0, 0.5], ["O", "8g", 0, 0.5, 0.0783], ["Se", "4e", 0, 0, 0.3064]], "relaxed_in": "r²SCAN", "starting_structure": "a calculated one from the Materials Project"}, "values": {"sites": {"Sr1": {"Vzz_1e21_V_per_m2": 0.065, "asymmetry": 0.0, "isotope": "87Sr", "quadrupole_coupling_size_MHz": 0.479, "highest_NQR_line_MHz": 0.08}, "Sr2": {"Vzz_1e21_V_per_m2": -0.8, "asymmetry": 0.0, "isotope": "87Sr", "quadrupole_coupling_size_MHz": 5.9, "highest_NQR_line_MHz": 0.983}, "Cu": {"Vzz_1e21_V_per_m2": -0.45, "asymmetry": 0.01, "Vzz_axis": "along c", "isotope": "63Cu", "quadrupole_coupling_size_MHz": 2.38, "highest_NQR_line_MHz": 1.19}, "Fe": {"Vzz_1e21_V_per_m2": 5.0, "asymmetry": 0.0}, "O1": {"Vzz_1e21_V_per_m2": 5.52, "asymmetry": 0.0, "isotope": "17O", "quadrupole_coupling_size_MHz": 3.42, "highest_NQR_line_MHz": 1.02}, "O2": {"Vzz_1e21_V_per_m2": 5.56, "asymmetry": 0.75, "isotope": "17O", "quadrupole_coupling_size_MHz": 3.44, "highest_NQR_line_MHz": 0.949}, "Se": {"Vzz_1e21_V_per_m2": 6.77, "asymmetry": 0.0}}}, "ground_state": {"method": "r²SCAN", "program": "dft", "energy_above_hull_meV_per_atom": 0, "magnetic_order": "antiferromagnetic"}, "notes_on_the_results": {"notes": ["By Löwdin's projections, Cu's d orbitals hold 9.85 electrons, and dxy + dx²−y² − (dxz + dyz)/2 − dz² is +0.01, with z along the axis of Vzz. These counts move charge from anions to cations, so they compare only between sites with like neighbours, and to about 0.03 electron. A positive imbalance makes Vzz more positive, but uneven p orbitals, which aren't counted, often outweigh it.", "The remaining notes are on the crystal's structure and ground state.", "Without a U, the gap in r²SCAN of a compound with moments on an open d shell can be several times too narrow."]}, "run_times": {"this_property": ["r²SCAN single point with electric field gradients (28 atoms, 100 k-points, spin-polarised): 35 s on 16 vCPUs (AMD EPYC).", "r²SCAN single point (28 atoms, 100 k-points, spin-polarised): 34 s on 16 vCPUs (AMD EPYC).", "Together these used 18 vCPU-minutes."]}}